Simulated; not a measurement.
{"layers_of": "SiF", "formula": "SiF", "series": "Only the coverage changes.", "face": "Rh(211)", "about": "Part of a network of reactions for the thermal atomic layer deposition of Rh on itself. The slab was cut from the crystal at rev-vdW-DF2's lattice (a = 3.811 Å), and is 8.4 Å thick, with its lowest 50% of atoms held. It has (111) terraces three atoms wide, between (100) steps. In rev-vdW-DF2's tests of this slab with Cl, CO and an adatom, a finer k-mesh than the energies' moved an energy of adsorption by up to 0.02 eV (1.3%), a wider cell (where the site was the same) by 0.006 eV (0.4%), and more held layers by 0.03 eV (1.7%), where the percentages are of those energies' mean size. The clean slab has no moment in rev-vdW-DF2, but r²SCAN+rVV10 has a magnetic state that is 2 meV an atom lower, which isn't used.", "method": "Plane-wave PAW DFT in our DFT code. rev-vdW-DF2 made the structures and vibrations, from starts that learned potentials proposed, and r²SCAN+rVV10, optB88-vdW and RPBE are single points on those structures. optB88-vdW is close kin to rev-vdW-DF2, so their agreement shows little. RPBE has no dispersion, so it binds large fragments too weakly, to the slab and to each other. A star marks what is adsorbed. Energies are electronic, with no zero-point energy unless they say so. PET-MAD ran with D3 dispersion. The slab is Rh72, with its lowest 36 atoms held, in a cell of 1.07 nm² by 25 Å, with a dipole correction. Its k-mesh is 2×2 shifted for structures and 3×3 for energies, which are extrapolated from a Gaussian smearing of 0.2 eV. Each energy had a search for lower electronic states. rev-vdW-DF2's also tested for a magnet, and the other methods have spin only where it found one. Each layer is the lowest that was found with every copy whole and touching the slab, and with no atom of the slab over about 1.8 Å from its site. It has to repeat with the cell, so an order that doesn't fit is missed. Copies may not come within bonding distance, of about 1.25 single bonds, except by metal, Si or B atoms, or as bare P. Nothing here tests a layer against breaking up, or against a compound of the film.", "known_errors": ["Against 9 binding energies of H, O and small molecules on Ru, Rh and Ir, derived from measurements, the mean absolute error was 0.33 eV (29% of the mean size) in rev-vdW-DF2, 0.49 (43%) in r²SCAN+rVV10, 0.33 (29%) in optB88-vdW and 0.29 (25%) in RPBE. In rev-vdW-DF2, all of them were too strong. RPBE's error is mostly that of NH₃ and two alkanes, which it binds too weakly or not at all. In rev-vdW-DF2, 7 differences between them of over 0.2 eV (0.61 on average) were 25% off, and 100% had the right sign. So rev-vdW-DF2 missed our pass mark (0.2 eV and 25%, with differences under 50% off and 85% right in sign). Trends between faces are barely tested. No measured case had a halogen, a precursor or a large ligand, or was on Mo or a compound.", "Against the 7 densest layers seen in vacuum on Ru and Rh, the mean absolute error was 0.10 of a layer (17% of the mean size) in rev-vdW-DF2, 0.14 (23%) in r²SCAN+rVV10, 0.10 (17%) in optB88-vdW and 0.08 (14%) in RPBE. Ours end where one more molecule binds by under 30 kT, partly at assumed temperatures, and Cl's and Br's were 56% and 31% too dense in rev-vdW-DF2, though slow sticking may limit the measured ones. Against 2 measured falls of binding with coverage on Ru, the mean absolute error was 0.18 eV (41% of the mean size) in rev-vdW-DF2, 0.15 (34%) in r²SCAN+rVV10, 0.18 (40%) in optB88-vdW and 0.07 (16%) in RPBE. So rev-vdW-DF2 met our pass mark (20% in the layers, and 0.2 eV and 50% in the falls). No measured case was of a large ligand, or on Mo or a compound.", "For 42 random fragments and faces, a search twice as long from another seed differed by 0.010 eV a copy on average over 216 counts (4% of their mean change with coverage), and 0.24 at worst, where no atom of the slab had moved by over 0.8 Å. Where one had, it was 0.037 eV a copy on average over 69 counts (11% of their mean change with coverage), and 0.23 at worst.", "In 54 random cases with no spin in the narrower cells, VASP's r²SCAN+rVV10 gave the changes in a copy's mean energy with coverage within 0.011 eV of this program's on average (2.4% of their mean size), and 0.05 eV at worst."], "search": "At each count the learned potential PET-MAD began 64 to 96 relaxations, of ordered and random arrangements and of changes to the lowest. Another learned potential also ranked the lowest, with short anneals. DFT relaxed up to 4 of each count, and a lower one may exist.", "reaction": "HF(g) + SiH4(g) → SiF* + 2.5 H2(g)", "how_to_read": "A further copy's energy is the mean for those added since the row before. Structures have z from the clean slab's highest atom. Only the last listed copy vibrates, with everything else still, and it needn't be a typical one.", "clean_face_in_rev-vdW-DF2": {"sides_Å": [[10.44, 0.0], [-2.09, 10.23]], "repeats_of_its_smallest_cell": 6, "work_function_eV": 5.15, "highest_atoms_Å": "Rh 5.91 0.85 -2.24; Rh 5.91 9.37 -2.24; Rh 3.82 2.55 -2.24; Rh 8.00 7.67 -2.24; Rh -0.35 5.96 -2.24; Rh 1.74 4.26 -2.24; Rh 0.00 8.52 -1.37; Rh 2.08 6.82 -1.37; Rh 0.00 0.00 -1.37; Rh 4.17 5.11 -1.37; Rh 6.26 3.41 -1.37; Rh 8.35 1.70 -1.37; Rh 2.43 9.36 -0.72; Rh 4.51 7.66 -0.72; Rh 2.43 0.84 -0.72; Rh 6.60 5.95 -0.72; Rh 8.69 4.25 -0.72; Rh 0.34 2.55 -0.72; Rh 4.83 1.66 0.00; Rh 6.92 -0.05 0.00; Rh 2.75 3.36 0.00; Rh 6.92 8.48 0.00; Rh -1.43 6.77 0.00; Rh 0.66 5.07 0.00"}, "layers": [{"copies": 1, "per_nm²": 0.9, "each_further_copy_eV": {"rev-vdW-DF2": -3.89, "r²SCAN+rVV10": -4.23, "optB88-vdW": -3.77, "RPBE": -3.28, "range": "0.95 eV, 25% of their mean size (0.46 eV without RPBE)", "signs": "agree"}, "in_rev-vdW-DF2": {"copies_by_their_bonds": {"Si to 5 Rh": 1}, "bonds_to_the_slab_Å": {"Si–Rh": "2.38 to 2.84"}, "mean_bader_charge_e": 0.59, "work_function_eV": 5.4, "largest_move_of_a_slab_atom_Å": 0.05, "the_last_copy's_wavenumbers_cm-1": "110 123 225 249 257 833", "structure_Å": "F 9.60 9.63 2.01; Si 9.17 9.10 0.54"}}, {"copies": 4, "per_nm²": 3.7, "each_further_copy_eV": {"rev-vdW-DF2": -3.7, "r²SCAN+rVV10": -4.03, "optB88-vdW": -3.57, "RPBE": -3.06, "range": "0.97 eV, 27% of their mean size (0.46 eV without RPBE)", "signs": "agree"}, "mean_of_all_copies_eV": {"rev-vdW-DF2": -3.75, "r²SCAN+rVV10": -4.08, "optB88-vdW": -3.62, "RPBE": -3.11}, "in_rev-vdW-DF2": {"copies_by_their_bonds": {"Si to 5 Rh": 4}, "bonds_to_the_slab_Å": {"Si–Rh": "2.35 to 2.85"}, "to_the_nearest_other_copy_Å": "2.97", "mean_bader_charge_e": 0.64, "work_function_eV": 5.96, "largest_move_of_a_slab_atom_Å": 0.12, "the_last_copy's_wavenumbers_cm-1": "122 127 227 242 283 846", "structure_Å": "F 3.24 6.38 2.01; Si 2.80 5.78 0.58; F -0.66 9.56 2.01; Si -1.16 9.02 0.58; F 5.60 4.45 2.01; Si 5.11 3.91 0.58; F 9.50 1.27 2.01; Si 9.07 0.67 0.58"}}, {"copies": 6, "per_nm²": 5.6, "each_further_copy_eV": {"rev-vdW-DF2": -3.02, "r²SCAN+rVV10": -3.29, "optB88-vdW": -2.91, "RPBE": -2.38, "range": "0.91 eV, 31% of their mean size (0.38 eV without RPBE)", "signs": "agree"}, "mean_of_all_copies_eV": {"rev-vdW-DF2": -3.5, "r²SCAN+rVV10": -3.82, "optB88-vdW": -3.38, "RPBE": -2.87}, "in_rev-vdW-DF2": {"copies_by_their_bonds": {"Si to 5 Rh": 5, "Si to 3 Rh": 1}, "bonds_to_the_slab_Å": {"Si–Rh": "2.30 to 2.85"}, "to_the_nearest_other_copy_Å": "2.75 to 2.97", "contacts_of_bonding_length_between_copies": {"Si–Si": 4}, "mean_bader_charge_e": 0.67, "work_function_eV": 6.16, "largest_move_of_a_slab_atom_Å": 0.34, "the_last_copy_is_bonded": "Si to 3 Rh", "the_last_copy's_wavenumbers_cm-1": "95 111 218 234 296 912", "structure_Å": "F 5.28 4.74 2.01; Si 4.85 4.12 0.59; F -0.70 9.69 1.98; Si -1.22 9.07 0.59; F 7.55 2.96 1.98; Si 7.04 2.32 0.59; F 9.45 0.91 2.23; Si 9.24 0.66 0.65; F 1.50 7.83 2.01; Si 0.98 7.28 0.59; F 0.80 3.11 3.10; Si 1.00 3.35 1.55"}}, {"copies": 8, "per_nm²": 7.5, "each_further_copy_eV": {"rev-vdW-DF2": -3.01, "r²SCAN+rVV10": -3.16, "optB88-vdW": -2.98, "RPBE": -2.42, "range": "0.74 eV, 26% of their mean size (0.18 eV without RPBE)", "signs": "agree"}, "mean_of_all_copies_eV": {"rev-vdW-DF2": -3.38, "r²SCAN+rVV10": -3.65, "optB88-vdW": -3.28, "RPBE": -2.76}, "in_rev-vdW-DF2": {"copies_by_their_bonds": {"Si to 5 Rh": 5, "Si to 3 Rh": 3}, "bonds_to_the_slab_Å": {"Si–Rh": "2.28 to 2.75"}, "to_the_nearest_other_copy_Å": "2.77 to 2.94", "contacts_of_bonding_length_between_copies": {"Si–Si": 4}, "mean_bader_charge_e": 0.68, "work_function_eV": 6.35, "largest_move_of_a_slab_atom_Å": 0.34, "the_last_copy_is_bonded": "Si to 5 Rh", "the_last_copy's_wavenumbers_cm-1": "155 157 209 241 301 816", "structure_Å": "F 7.09 6.40 3.08; Si 7.27 6.68 1.52; F 2.77 9.93 3.08; Si 3.00 10.16 1.52; F 1.47 7.52 2.21; Si 1.10 7.34 0.65; F 4.98 4.64 2.21; Si 4.88 4.25 0.65; F 7.53 3.01 1.98; Si 7.09 2.40 0.55; F 0.84 3.16 3.10; Si 1.02 3.38 1.54; F -0.65 9.68 1.98; Si -1.15 9.13 0.55; F 9.50 0.98 2.26; Si 9.25 0.68 0.69"}}, {"copies": 10, "per_nm²": 9.4, "each_further_copy_eV": {"rev-vdW-DF2": -2.74, "r²SCAN+rVV10": -3.08, "optB88-vdW": -2.58, "RPBE": -1.98, "range": "1.10 eV, 42% of their mean size (0.50 eV without RPBE)", "signs": "agree"}, "mean_of_all_copies_eV": {"rev-vdW-DF2": -3.25, "r²SCAN+rVV10": -3.54, "optB88-vdW": -3.14, "RPBE": -2.6}, "in_rev-vdW-DF2": {"copies_by_their_bonds": {"Si to 5 Rh": 6, "Si to 3 Rh": 4}, "bonds_to_the_slab_Å": {"Si–Rh": "2.26 to 2.80"}, "to_the_nearest_other_copy_Å": "2.69 to 2.80", "contacts_of_bonding_length_between_copies": {"Si–Si": 6}, "mean_bader_charge_e": 0.69, "work_function_eV": 6.36, "largest_move_of_a_slab_atom_Å": 0.27, "the_last_copy_is_bonded": "Si to 5 Rh", "the_last_copy's_wavenumbers_cm-1": "134 193 235 242 338 826", "structure_Å": "F 0.53 3.16 3.10; Si 0.79 3.40 1.56; F 4.71 8.27 3.10; Si 4.97 8.51 1.56; F 3.22 6.09 2.19; Si 3.00 5.83 0.61; F 9.48 0.97 2.19; Si 9.27 0.71 0.61; F -0.94 9.48 2.19; Si -1.15 9.22 0.61; F 5.32 4.37 2.19; Si 5.11 4.11 0.61; F -3.27 6.27 3.10; Si -3.09 6.57 1.56; F 2.99 1.15 3.10; Si 3.17 1.46 1.56; F 7.67 3.00 1.96; Si 7.13 2.34 0.58; F 1.41 8.12 1.95; Si 0.87 7.46 0.58"}}, {"copies": 12, "per_nm²": 11.2, "each_further_copy_eV": {"rev-vdW-DF2": -2.19, "r²SCAN+rVV10": -2.48, "optB88-vdW": -2.06, "RPBE": -1.5, "range": "0.98 eV, 48% of their mean size (0.42 eV without RPBE)", "signs": "agree"}, "mean_of_all_copies_eV": {"rev-vdW-DF2": -3.07, "r²SCAN+rVV10": -3.36, "optB88-vdW": -2.96, "RPBE": -2.42}, "in_rev-vdW-DF2": {"copies_by_their_bonds": {"Si to 3 Rh": 6, "Si to 5 Rh": 6}, "bonds_to_the_slab_Å": {"Si–Rh": "2.31 to 2.46"}, "to_the_nearest_other_copy_Å": "2.69 to 2.70", "contacts_of_bonding_length_between_copies": {"Si–Si": 12}, "mean_bader_charge_e": 0.69, "work_function_eV": 6.45, "largest_move_of_a_slab_atom_Å": 0.26, "the_last_copy_is_bonded": "Si to 3 Rh", "the_last_copy's_wavenumbers_cm-1": "127 192 251 287 310 903", "structure_Å": "F 0.74 3.03 3.09; Si 0.96 3.31 1.54; F 4.91 8.15 3.09; Si 5.14 8.42 1.54; F 3.26 6.13 2.20; Si 3.06 5.89 0.62; F 9.52 1.01 2.21; Si 9.33 0.77 0.62; F -0.91 9.54 2.21; Si -1.11 9.30 0.62; F 5.35 4.42 2.21; Si 5.15 4.18 0.62; F 7.00 6.44 3.09; Si 7.22 6.72 1.54; F 2.82 1.33 3.09; Si 3.05 1.61 1.54; F 7.44 2.72 2.20; Si 7.24 2.48 0.62; F 1.17 7.83 2.21; Si 0.98 7.59 0.62; F 4.91 -0.37 3.09; Si 5.14 -0.10 1.54; F -1.35 4.74 3.09; Si -1.13 5.01 1.54"}}, {"copies": 13, "per_nm²": 12.2, "mean_of_all_copies_eV": {"rev-vdW-DF2": -2.88, "r²SCAN+rVV10": -3.13, "optB88-vdW": -2.79, "RPBE": -2.25}, "in_rev-vdW-DF2": {"copies_by_their_bonds": {"Si to 3 Rh": 6, "Si to 5 Rh": 4, "Si to 1 Rh": 1, "Si to 2 Rh": 1, "Si to 6 Rh": 1}, "bonds_to_the_slab_Å": {"Si–Rh": "2.26 to 2.72"}, "to_the_nearest_other_copy_Å": "1.71 to 2.74", "contacts_of_bonding_length_between_copies": {"Si–Si": 16, "F–Si": 1}, "mean_bader_charge_e": 0.68, "work_function_eV": 6.56, "largest_move_of_a_slab_atom_Å": 1.75, "the_last_copy_is_bonded": "Si to 3 Rh", "the_last_copy's_wavenumbers_cm-1": "140 164 265 279 311 882", "structure_Å": "F 4.89 8.10 3.04; Si 5.12 8.40 1.49; F 2.67 1.27 3.04; Si 2.90 1.52 1.49; F 7.56 7.31 3.34; Si 7.36 6.98 1.78; F 7.15 4.52 4.15; Si 7.61 4.44 2.63; F 2.81 9.88 3.09; Si 3.02 10.13 1.53; F -0.10 6.03 3.44; Si -0.78 5.50 2.09; F 1.21 7.94 2.10; Si 0.97 7.56 0.55; F 4.55 3.58 3.25; Si 4.72 3.78 1.67; F 3.19 6.19 2.20; Si 3.27 5.85 0.61; F -0.92 9.53 2.13; Si -1.14 9.26 0.54; F 9.52 0.94 2.19; Si 9.29 0.78 0.59; F 7.68 2.74 2.48; Si 7.13 2.68 0.47; F 0.52 3.04 3.09; Si 0.81 3.32 1.55"}}, {"copies": 14, "per_nm²": 13.1, "mean_of_all_copies_eV": {"rev-vdW-DF2": -2.63, "r²SCAN+rVV10": -2.88, "optB88-vdW": -2.55, "RPBE": -2.0}, "in_rev-vdW-DF2": {"copies_by_their_bonds": {"Si to 3 Rh": 5, "Si to 5 Rh": 4, "Si to 2 Rh": 3, "Si to 1 Rh": 1, "Si to 6 Rh": 1}, "bonds_to_the_slab_Å": {"Si–Rh": "2.25 to 2.67"}, "to_the_nearest_other_copy_Å": "1.73 to 2.68", "contacts_of_bonding_length_between_copies": {"Si–Si": 18, "F–Si": 2}, "mean_bader_charge_e": 0.67, "work_function_eV": 6.54, "largest_move_of_a_slab_atom_Å": 1.59, "the_last_copy_is_bonded": "Si to 5 Rh", "the_last_copy's_wavenumbers_cm-1": "209 272 319 343 361 582", "structure_Å": "F 7.38 2.68 2.14; Si 7.25 2.43 0.55; F 1.29 7.74 2.15; Si 0.96 7.71 0.55; F 1.80 4.59 3.42; Si 1.40 3.80 2.07; F 5.90 9.77 3.59; Si 5.60 9.15 2.15; F 5.16 4.05 2.36; Si 5.08 4.03 0.73; F -1.18 8.76 3.18; Si -1.23 8.91 1.57; F -1.29 4.40 3.02; Si -1.12 4.81 1.48; F 4.93 -0.55 2.99; Si 5.19 -0.25 1.43; F 3.60 1.96 3.38; Si 3.38 1.76 1.80; F 7.71 6.65 3.45; Si 7.56 6.78 1.88; F 0.88 1.14 4.09; Si 0.81 1.60 2.57; F 5.20 6.38 3.38; Si 4.97 6.97 1.88; F 9.55 1.36 2.33; Si 9.59 0.76 0.45; F 3.29 6.20 2.04; Si 2.97 5.78 0.37"}}], "denser_layers": "The search stopped once further copies bound over 3.5 eV more weakly than a lone one on PET-MAD. Beyond 13 in the cell further copies bind over 3.5 eV more weakly than a lone one in rev-vdW-DF2, so those rows are forced packings. A real layer may saturate well before that, or take up more by rebuilding the face further.", "lower_structures": ["In rev-vdW-DF2, with 14 in the cell, a start in which one of the slab's atoms left its site ended 1.45 eV a cell lower, so that layer is at best metastable."], "whether_the_methods_agree_on_further_copies": {"margin_eV": 0.05, "on_each_member's_sign": {"agree": 6, "disagree": 0}, "on_each_pair's_order": {"agree": 14, "disagree": 1}}, "doubts": ["Some of these results are doubtful; see the notes after them."], "notes_on_the_results": {"doubts": ["With 13, 14 in the cell, atoms of the slab move by up to 1.8 Å, which the listed structures don't show. So those energies include a lifting of atoms or a rebuilding of the face, which wasn't searched for itself. They can lie several eV a cell above the lowest, so no further copy's energy is listed between such a row and the next."]}, "run_times": ["a search for a fragment's layers with the learned potential PET-MAD (100 atoms): 2,475 s on 16 vCPUs (AMD EPYC).", "anneals by molecular dynamics, and relaxations with a learned potential, and not DFT, 8 runs (74 to 100 atoms): 93 to 151 s each on one shared H100.", "relaxations with a learned potential, and not DFT, 8 runs (74 to 100 atoms): 1 to 3 s each on one shared H100.", "rev-vdW-DF2 relaxation of a slab in our DFT code, 28 runs (72 to 100 atoms): 34 to 955 s each on 16 vCPUs (AMD EPYC, Intel Xeon).", "rev-vdW-DF2 single point on a slab in our DFT code, with a search for lower electronic states, 10 runs (72 to 100 atoms): 25 to 934 s each on 16 vCPUs (AMD EPYC, Intel Xeon).", "r²SCAN+rVV10 single point on a slab in our DFT code, with a search for lower electronic states, 9 runs (72 to 100 atoms): 122 to 521 s each on 16 vCPUs (AMD EPYC, Intel Xeon).", "optB88-vdW single point on a slab in our DFT code, with a search for lower electronic states, 9 runs (72 to 100 atoms): 38 to 120 s each on 16 vCPUs (AMD EPYC, Intel Xeon).", "RPBE single point on a slab in our DFT code, with a search for lower electronic states, 9 runs (72 to 100 atoms): 29 to 65 s each on 16 vCPUs (AMD EPYC, Intel Xeon).", "rev-vdW-DF2 force constants of an adsorbate by finite differences in our DFT code, 8 runs (74 to 100 atoms): 162 to 838 s each on 16 vCPUs (AMD EPYC, Intel Xeon)."]}